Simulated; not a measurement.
{"formula": "Cu2AgAu2", "space_group": "P4/mbm", "property": "orbital make-up of the electronic states", "method": {"name": "r²SCAN, with Löwdin's projections of the states", "program": "our DFT code", "known_error": "In our tests on 61 crystals, our DFT code and VASP agreed within 0.05 eV on a centre and 1 point on a share nine times in ten, but another choice of orbitals often changes a share by 10 to 60% of itself, and typically moves a centre by 0.1 eV, or by 0.3 for an early metal's d and 0.7 for a metal's p."}, "notes": ["Our DFT code projects the states on free atoms' orbitals, made orthogonal by Löwdin's method, and our own script averages over energy, so counts and shares are approximate.", "A shell's centre is the mean energy of the middle 80% of its filled states, over all its element's atoms, and its marks are the means around their 10% and 90% points. Its count includes its share of the bonds, so a formally empty shell has one too.", "Energies are from the Fermi level, and states are counted down to −12 eV. A shell may have gaps between its marks, so its centre is a mean and needn't be a level. Weight in a distant band can pull a mark far out, and the centre too.", "Densities of states are of both spins, and are converged to about 5%, except beside narrow peaks and in dips. Those at the Fermi level are averaged over about 0.1 eV, so beside a steep edge they take in its tail.", "These states are calculated without spin–orbit coupling, which would split Au 5d."], "caution": "Some of these results are doubtful; see the notes after them.", "values": {"filled_shells": {"Cu 3d": {"electrons_per_atom": 9.8, "centre_eV": -2.5, "lower_mark_eV": -4.5, "upper_mark_eV": -1.7}, "Ag 4d": {"electrons_per_atom": 9.9, "centre_eV": -4.49, "lower_mark_eV": -5.9, "upper_mark_eV": -3.1}, "Au 5d": {"electrons_per_atom": 9.8, "centre_eV": -4.72, "lower_mark_eV": -6.2, "upper_mark_eV": -2.3}}, "states_at_the_fermi_level_per_eV_per_atom": 0.3, "mean_states_per_eV_per_atom_in_ranges_from_the_fermi_level": {"−1.5 to 0 eV": 0.34, "−0.3 to 0 eV": 0.26, "0 to 0.3 eV": 0.29, "0 to 1.5 eV": 0.27}, "shares_at_the_fermi_level_percent": {"Cu 3d": 13, "Au 5d": 13, "Ag 4d": 3, "the rest": 71}, "states_at_the_fermi_level_per_eV_per_atom_of_its_element": {"Cu 3d": 0.1, "Ag 4d": 0.038, "Au 5d": 0.093}}, "structure": {"cell": {"a": 7.382, "c": 2.857}, "sites": [["Cu", "4g", 0.1207, 0.6207, 0], ["Ag", "2a", 0, 0, 0], ["Au", "4h", 0.3252, 0.8252, 0.5]], "relaxed_in": "r²SCAN", "starting_structure": "a calculated one from the Alexandria database"}, "ground_state": {"method": "r²SCAN", "program": "our DFT code", "energy_above_hull_meV_per_atom": 59, "magnetic_order": "none"}, "notes_on_the_results": {"notes": ["Within 1.5 eV of the Fermi level the density of states, per eV and atom and averaged over about 0.1 eV, is highest (1.05) at the lower end of that range. Within 1.5 eV of the Fermi level it is lowest (0.24) at the upper end of that range.", "The rest of the states lies in shells that aren't named, such as most elements' outer s, or in no orbital, as between the atoms. At the Fermi level it is so large that the named shells are a poor description. Most metals' empty p shells aren't projected on, so their neighbours' counts and shares take in part of that weight."]}, "run_times": {"this_property": ["Our DFT code, r²SCAN single point with density of states (10 atoms, 300 k-points, 1,863-point k-mesh for the density of states): 17 s on 16 vCPUs (AMD EPYC)."]}}